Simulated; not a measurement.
{"step": "SiFI* → SiF* + I*", "face": "HfSi(210)", "about": "Part of a network of reactions for the thermal atomic layer deposition of HfSi on itself. The slab was cut from the crystal at rev-vdW-DF2's lattice (a = 6.878, b = 3.778, c = 5.234 Å), and is 6.0 Å thick, with its lowest 42% of atoms held and Si outermost. In rev-vdW-DF2 it had the lowest surface energy of 39 endings of 9 low-index faces that aren't polar, each in its smallest cell, at chemical potentials midway between those of the film's equilibria with its two neighbouring solids. In rev-vdW-DF2's tests of this slab with Cl, CO and an adatom, a finer k-mesh than the energies' moved an energy of adsorption by up to 0.004 eV (0.2%), a wider cell (where the site was the same) by 0.009 eV (0.5%), and more held layers by 0.07 eV (4.1%), where the percentages are of those energies' mean size.", "method": "Plane-wave PAW DFT in our DFT code. rev-vdW-DF2 made the structures and vibrations, from starts that learned potentials proposed, and r²SCAN+rVV10, optB88-vdW and RPBE are single points on those structures. optB88-vdW is close kin to rev-vdW-DF2, so their agreement shows little, and RPBE has no dispersion, so it binds large fragments too weakly. A star marks what is adsorbed. Each fragment is alone in its cell on a clean face, where a film that grows is crowded and rough. Energies are electronic, with no zero-point energy unless they say so. The slab is Hf24Si24, with its lowest 20 atoms held, in a cell of 1.07 nm² by 22.5 Å, with a dipole correction. Its k-mesh is 2×2 shifted for structures and 3×3 for energies, which are extrapolated from a Gaussian smearing of 0.2 eV. Each energy had a search for lower electronic states. rev-vdW-DF2's also tested for a magnet, and the other methods have spin only where it found one. Wavenumbers are with the slab held still, so by the reduced mass the stretch of a bond to one of its atoms is too low, by up to about half where that atom is much the lighter. Reactants and products are each at their lowest found, and apart, from runs that aren't among those timed here. Atoms count as bonded within 1.22 times the sum of their covalent radii plus 0.1 Å, and hollows of different stacking aren't told apart.", "search": "The learned potential PET-MAD began 18 scans and 40 guesses with the bonds half made, and refined the lowest, which it also tried at 24 other places. Another learned potential climbed from 32 copies of the lowest tops. DFT tried 3 of the lowest paths, and a lower one may exist. Moves between sites and conformers are taken to be faster than the step. One calculator jumped between all these structures, which is the likely cause of any warning on its trajectory's energy.", "known_errors": ["Against 15 barriers of small molecules on Ru, Rh, Ir and NiAl, derived from measurements (three are those of functionals that match molecular beams, one of them RPBE), the mean absolute error was 0.41 eV (46% of the mean size) in rev-vdW-DF2, 0.50 (55%) in r²SCAN+rVV10, 0.35 (39%) in optB88-vdW and 0.16 (18%) in RPBE. On average rev-vdW-DF2 put the 7 from the gas 0.56 eV (77%) too low, the 5 splittings on the surface 0.29 eV (31%) too low and the 3 recombinations 0.28 eV (22%) too high. In rev-vdW-DF2, 29 differences between them of over 0.2 eV (0.87 on average) were 58% off, and 86% had the right sign. So rev-vdW-DF2 missed our pass mark (0.2 eV and 25%, with differences under 50% off and 85% right in sign). RPBE met it. Trends between faces are barely tested. No measured case had a halogen, a precursor or a large ligand, or was on Mo or a silicide.", "A random 162 steps were searched again on PET-MAD alone, about three times as hard and from another seed. In rev-vdW-DF2 its top was over 0.1 eV lower (about 14% of a typical barrier) in 24, and that much higher in 11. Only 10 of the lower ones were converged saddles that lead to the products, and those were at most 0.5 eV lower.", "As a test of the program alone, VASP made r²SCAN+rVV10 single points on the same structures for 1099 steps of smaller fragments without spin. Its barriers differed from our DFT code's by a mean 0.004 eV (0.6% of their mean size), and by at most 0.03."], "outcome": "The top is a saddle that was converged on DFT's forces, with a negative curvature along its mode. DFT relaxations from its two sides gave the structures before and after it. Those could stop at 0.05 eV/Å, so either may be a shelf and no true minimum.", "top_above_the_reactants_eV": {"r²SCAN+rVV10": 0.48, "optB88-vdW": 0.42, "RPBE": 0.54}, "reaction_energy_eV": {"rev-vdW-DF2": -0.03, "r²SCAN+rVV10": 0.06, "optB88-vdW": -0.1, "RPBE": 0.06, "range": "0.16 eV, of values near zero (0.16 eV without RPBE)", "signs": "differ"}, "rates": {"about": "By transition-state theory, at kT/h over the highest in free energy of the top and the two sides, with no tunnelling, diffusion or count of equivalent paths. Where two fragments meet, a constant is per site, and is to be multiplied by both coverages. The adsorbate's atoms vibrate harmonically on a rigid slab, with imaginary modes and those under 50 cm⁻¹ raised to that, which understates the entropy of what is loosely bound.", "°C": [200, 300, 400], "forward": {"rev-vdW-DF2_zero_point_change_to_the_top_eV": -0.02, "rev-vdW-DF2_prefactor_over_the_top_at_300_°C_per_s": "6.5e+12", "log10_rate_constant_per_s": {"rev-vdW-DF2": [9.0, 9.7, 10.2], "r²SCAN+rVV10": [7.8, 8.7, 9.4], "optB88-vdW": [8.5, 9.3, 9.8], "RPBE": [7.2, 8.2, 8.9], "range": [1.8, 1.5, 1.3], "range_without_RPBE": [1.2, 1.0, 0.8]}}, "backward": {"rev-vdW-DF2_zero_point_change_to_the_top_eV": 0.0, "rev-vdW-DF2_prefactor_over_the_top_at_300_°C_per_s": "1.1e+13", "log10_rate_constant_per_s": {"rev-vdW-DF2": [8.8, 9.5, 10.1], "r²SCAN+rVV10": [8.6, 9.4, 10.0], "optB88-vdW": [7.5, 8.5, 9.2], "RPBE": [7.9, 8.8, 9.5], "range": [1.3, 1.0, 0.9], "range_without_RPBE": [1.3, 1.0, 0.9]}}}, "in_rev-vdW-DF2": {"apart": {"SiFI*": "Si to 2 Hf and 1 Si; I to 1 Hf", "SiF*": "F to 1 Hf; Si to 2 Hf and 1 Si", "I*": "I to 1 Hf"}, "along_the_path": {"before": {"eV_against_the_top_on_the_structures_mesh": -0.13, "parting_Si2–I3_Å": 2.7, "bonded": "Si to 2 Hf and 1 Si; I to 1 Hf"}, "top": {"eV_against_the_top_on_the_structures_mesh": 0.0, "parting_Si2–I3_Å": 3.35, "bonded": "Si to 2 Hf and 2 Si; I to 2 Hf"}, "after": {"eV_against_the_top_on_the_structures_mesh": -0.01, "parting_Si2–I3_Å": 3.89, "bonded": "Si to 2 Hf and 1 Si; I to 2 Hf"}}, "at_the_top": {"bonds_to_the_slab_Å": {"Si2–Hf(s)": [2.65, 2.66], "Si2–Si(s)": [2.79, 2.86], "I3–Hf(s)": [2.92, 3.29]}, "own_bonds_Å": {"F1–Si2": 1.62}, "bader_charge_e": -0.86, "bader_charges_e": {"F1": -0.87, "Si2": 0.49, "I3": -0.48}, "work_function_eV": {"clean": 4.4, "with_it": 4.94}, "d_band_centre_of_the_bonded_atoms_when_clean_eV": 1.42, "largest_move_of_a_slab_atom_Å": 0.27, "wavenumbers_cm-1": "22i 37 52 87 105 133 167 197 802", "structure_Å": "F1 0.00 0.00 2.87; Si2 -0.33 -0.31 1.31; I3 -3.42 0.76 2.07; Si(s) -2.06 -0.29 -0.97; Hf(s) 0.35 1.03 -0.88; Hf(s) -0.27 -2.35 -0.39; Si(s) 2.04 -1.01 0.01; Hf(s) -4.74 -0.20 -0.79; Hf(s) -2.61 2.27 -0.29"}}, "run_times": ["a search for a fragment's poses with the learned potential PET-MAD (51 atoms): 226 s on 16 vCPUs (Intel Xeon).", "a search for a step's saddles with the learned potential PET-MAD (51 atoms): 373 s on 16 vCPUs (Intel Xeon).", "rev-vdW-DF2 search for a saddle and its ends in our DFT code, with the learned potential PET-MAD choosing the steps, 2 runs (51 atoms): 80 to 590 s each on 16 vCPUs (AMD EPYC).", "rev-vdW-DF2 relaxation of a slab in our DFT code (48 atoms): 69 s on 16 vCPUs (Intel Xeon).", "rev-vdW-DF2 single point on a slab in our DFT code, with a search for lower electronic states, 3 runs (48 to 51 atoms): 25 to 292 s each on 16 vCPUs (AMD EPYC, Intel Xeon).", "r²SCAN+rVV10 single point on a slab in our DFT code, with a search for lower electronic states, 2 runs (48 to 51 atoms): 90 to 164 s each on 16 vCPUs (AMD EPYC, Intel Xeon).", "optB88-vdW single point on a slab in our DFT code, with a search for lower electronic states, 2 runs (48 to 51 atoms): 50 to 55 s each on 16 vCPUs (AMD EPYC, Intel Xeon).", "RPBE single point on a slab in our DFT code, with a search for lower electronic states, 2 runs (48 to 51 atoms): 24 to 28 s each on 16 vCPUs (AMD EPYC).", "searches for saddles and their ends with a learned potential, and not DFT (51 atoms): 25 s on one shared H100.", "rev-vdW-DF2 force constants of an adsorbate by finite differences in our DFT code (51 atoms): 199 s on 16 vCPUs (Intel Xeon)."]}